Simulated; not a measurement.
{"formula": "MgSe2", "space_group": "Pa-3", "property": "point defect", "of": {"defect": "Cl on Se's site"}, "method": {"name": "r²SCAN supercell at one k-point, searched from several starting structures in PBEsol, corrected for its size, and set against HSE06's band edges", "program": "VASP 6.6.1, with our DFT code for the band edges and the permittivity, and pydefect 0.10.1 for the correction", "known_error": "Twenty donors' levels were 0.15 eV from measured ones on average, but the seven deeper than 0.1 eV were 0.4 off and the worst 1.4, and localised holes were up to 0.8 eV too deep; formation energies were 0.5 eV off for Schottky and Frenkel pairs, nearly all in halides, and a like calculation of neutral oxygen vacancies was 0.8 eV off."}, "notes": ["Charges from +1 to −1 were calculated, in a supercell of 48 atoms whose images lie 11.2 Å apart. There, at one mean-value k-point, away from Γ, VASP relaxed eleven defect structures with PBEsol, and then, with r²SCAN, the best at each charge that the defect held. A relaxation stops, often at its first step in the second functional, once it is predicted to gain under 4 meV more in the first or 8 meV in the second, and that gain is counted. One that runs out of steps may have up to 50 meV left. The size correction (after Kumagai and Oba) uses a static permittivity of 10.1.", "The remaining notes are on the crystal's structure and ground state.", "The gap in r²SCAN is typically 20 to 30% too narrow, by our tests."], "caution": "Some of these results are doubtful; see the notes after them.", "values": {"host_band_gap_eV": 2.64, "stable_charges": [0, -1], "further_charges_may_be_stable": true, "transition_levels": [{"charges": "0/-1", "above_valence_band_eV": 1.38, "below_conduction_band_eV": 1.26, "kind": "hole localised at the defect"}], "formation_energy_with_fermi_level_at_valence_band_top_eV": {"0": 1.14, "-1": 2.52}, "formation_energy_with_fermi_level_in_mid_gap_eV": 1.14, "growth_for_these_energies": {"favours_the_defect": "most", "chemical_potentials_from_elements_at_0_K_eV": {"Cl": -1.76, "Se": 0.0}, "in_equilibrium_with": ["solid MgCl₂ from the Materials Project"]}, "unpaired_electrons": {"0": 1, "-1": 0}, "capture_of_a_carrier": {"charge_before": 0, "captures": "electron", "zero_phonon_line_eV": 1.26, "relaxation_energy_eV": 0.43, "mean_phonon_energy_meV": 27, "huang_rhys_factor": 15.8, "classical_barrier_to_nonradiative_capture_eV": 0.4, "emission_peak_if_radiative_eV": 0.83, "emission_width_at_300_K_eV": 0.37}}, "structure": {"cell": {"a": 6.473}, "sites": [["Mg", "4a", 0, 0, 0], ["Se", "8c", 0.394, 0.394, 0.394]], "relaxed_in": "r²SCAN", "starting_structure": "a calculated one from the Materials Project"}, "ground_state": {"method": "r²SCAN", "program": "our DFT code", "energy_above_hull_meV_per_atom": 0, "magnetic_order": "none"}, "notes_on_the_results": {"notes": ["Aligned by the mean electrostatic potential, HSE06's valence-band top lies 0.34 eV below r²SCAN's, and its conduction-band bottom 0.23 eV above r²SCAN's, whose gap is 2.07 eV with the supercell's settings. Unless it is said below, a deep level stays put while those edges move, so its depth changes by that edge's shift.", "At the level (0/−1) the hole is localised on a single Se (one with 3 Mg neighbours). Its energy is taken from the orbital that it empties, in the distorted cell with that orbital filled, since r²SCAN would spread it out, and moves with the valence-band top from r²SCAN to HSE06. It isn't known whether the defect can turn positive, since no starting structure put a second hole into the first one's distortion.", "At a charge of −1, it has 3 Mg at 2.55 Å, where Se had 1 Se at 2.38 Å and 3 Mg at 2.73 Å (of which 1 Se is now 3.20 Å away), and lies 0.6 Å off the site. At a charge of 0 the defect has the localised hole. 68% of its orbital is on one Se, with 13% on one Cl nearby. The Se's 3 bonds to Mg, of 2.54 Å, lengthen by 0.09 Å. Farther out, one Cl at 3.20 Å moves most, by 0.26 Å.", "At a charge of 0 the defect can capture an electron from the conduction-band bottom, which frees 1.26 eV. The atoms then move, by 2.8 amu^½ Å in mass-weighted distance, and give 0.43 eV to phonons, so the emission peaks at 0.83 eV. Of that relaxation, 0.13 eV is the correction for the cell's size, mostly for the ions' polarisation beyond it. The motion and its forces are only those within the cell. By the forces that set off that motion, the phonons' mean energy is 27 meV, and so the Huang–Rhys factor is 16. That makes the band 0.26 eV wide at half its height in the cold, and 0.37 eV at 300 K. The two states' parabolas cross 0.40 eV up, which is the classical barrier to capture without light. Any error in HSE06's gap passes into these energies. Stiff modes rule the phonons' mean energy, so the Huang–Rhys factor is a lower bound. The electron is taken from its band's edge, though by this method it first traps itself in this crystal, by 0.68 eV, which would lower the zero-phonon line by as much. In our tests in GaN, this method's emission peaks were 0.15 to 0.9 eV too low.", "These further numbers aren't settled. A state at a charge of +1 isn't counted, since this method can't put a further, loosely held hole on the same footing as the trapped first one. If it is counted, then by r²SCAN's own states, at +1, 0 and −1, without the trapped one, (+1/0) lies 0.20 eV above the valence-band top.", "Cl₂ is taken as no richer than at 1000 K and 1 bar, and all else is at 0 K. With the Fermi level less than 0.12 eV below the conduction-band bottom its energy is below zero, so it would form until it had pushed the Fermi level back.", "Only the nearest neighbours are listed, so longer bonds may be left out. HSE06 often makes so wide a gap too narrow, by a few tenths of an eV or, in the widest, by over 2 eV, so levels may lie further from one edge or both than is given, and one just inside the true gap may be missed. The edges' error also passes into the formation energies of charged states, and of those with a shallow or localised carrier."]}, "run_times": {"this_property": ["Our DFT code, r²SCAN single point (12 atoms, 32 k-points): 5 s on 4 vCPUs (AMD EPYC).", "Our DFT code, HSE06 single point with band energies (12 atoms, 32 k-points, bands at 2 k-points): 33 s on 16 vCPUs (AMD EPYC).", "Our DFT code, r²SCAN single point with band energies (12 atoms, 5×5×5 k-mesh, bands at 4 k-points): 9 s on 4 vCPUs (AMD EPYC).", "Our DFT code, r²SCAN DFPT Γ-point phonons, permittivity and Born charges with their ground state (12 atoms, 54 k-points, further k-points of its own for the field's response): 22 s on 16 vCPUs (AMD EPYC).", "pydefect, finite-size charge corrections, 21 runs: 2 to 4 s each on 4 vCPUs (AMD EPYC), summing to 55 s.", "Its runs, timed or not, include those on the perfect crystal, and any on an element, but not those behind its hull of competing phases."]}}